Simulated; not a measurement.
{"formula": "Na3MnRh3O8", "space_group": "R-3m", "property": "relaxed structure and formation energy", "method": {"name": "r²SCAN+U (U = 1.7 eV on Mn)", "program": "dft", "known_error": "On oxides and halides with a U in our tests, it missed measured formation enthalpies by 0.03 eV per atom and volumes by 1% on average. Its competing phases and elements may have used any of our builds. Put on one zero, their energies agreed within 0.13 meV per atom in nine of ten, but about one magnetic run in fifty ended in another state."}, "notes": ["A learned potential took the relaxation's first steps, and DFT finished it. No distortion of lower symmetry was looked for, except any that an order of spins or orbitals brings, so the crystal may be unstable against one.", "The hull is built from a list of measured and predicted phases of these elements, in the same method. Most of those were relaxed by a learned potential and then loosely by DFT, which in a few left the potential's cell as it was.", "The energies of the metals with a U, and of O₂, F₂ and Cl₂, each have a shift that is fitted to measured formation enthalpies.", "A label such as O1 counts that element's sites, in the structure's order.", "The formation energy is relative to bcc Na, Mn's fitted energy, fcc Rh and O₂'s fitted energy.", "Our list of phases has no other structure of this formula, so none was compared.", "Its gap is called direct or indirect in the zone of the magnetic cell, which is twice as large as the crystal's primitive cell and folds its bands.", "In our tests on oxides, the gap in r²SCAN with a U missed measured ones by 0.5 eV on average, and was about as often too wide as too narrow.", "r²SCAN+U can choose the wrong magnetic order, or give one to a crystal that really has none."], "values": {"formation_energy_eV_per_atom": -1.525, "energy_above_hull_meV_per_atom": 5, "band_gap_eV": 1.16, "gap_is_direct": true, "least_direct_gap_eV": 1.16, "density_g_per_cm3": 5.51, "volume_Å3_per_atom": 11.25, "magnetic_order": "antiferromagnetic", "kind_of_order_is_decided_in_this_method": true, "net_moment_μB_per_formula_unit": 0.0, "dimensions_of_bonding": 3, "is_polar": false, "nearest_neighbours_Å": {"Mn–O": 1.93, "Rh–O": 2.05, "Na–O": 2.36}, "neighbours": {"Na": "6 O at 2.36 Å [NaO₆ octahedron, angles 74 to 106°]", "Mn": "6 O at 1.93 Å [MnO₆ octahedron, angles 85 to 95°]", "Rh": "6 O (2 at 2.05 and 4 at 2.07 Å) [RhO₆ octahedron, angles 78 to 102°]", "O1": "3 Rh at 2.05 Å and 3 Na at 2.36 Å", "O2": "1 Mn at 1.93 Å, 2 Rh at 2.07 Å and 2 Na at 2.36 Å"}, "shortest_distances_of_other_pairs_Å": {"Na–Na": 3.03, "Mn–Rh": 3.03, "Rh–Rh": 3.03, "Na–Mn": 3.18, "Na–Rh": 3.18}, "lowest_mixture_of_other_formulas": [{"formula": "NaRh2O4", "space_group": "Pnma", "share_of_atoms": 0.467, "formation_energy_eV_per_atom": -1.293, "structure_is_from": "the Materials Project"}, {"formula": "NaMnO2", "space_group": "Pmmn", "share_of_atoms": 0.267, "formation_energy_eV_per_atom": -2.05, "structure_is_from": "the Materials Project"}, {"formula": "NaRhO2", "space_group": "R-3m", "share_of_atoms": 0.267, "formation_energy_eV_per_atom": -1.425, "structure_is_from": "the Materials Project"}], "energy_above_that_mixture_meV_per_atom": 5}, "structure": {"cell": {"a": 6.054, "c": 15.956}, "sites": [["Na", "9d", 0.5, 0, 0.5], ["Mn", "3a", 0, 0, 0], ["Rh", "9e", 0.5, 0, 0], ["O", "6c", 0, 0, 0.2664], ["O", "18h", 0.1567, 0.8433, 0.0636]], "relaxed_in": "r²SCAN+U (U = 1.7 eV on Mn)", "before_relaxation": {"source": "a calculated one from the Alexandria database", "space_group": "R-3m", "cell": {"a": 6.163, "c": 16.185}, "sites": [["Na", "9d", 0.5, 0, 0.5], ["Mn", "3a", 0, 0, 0], ["Rh", "9e", 0.5, 0, 0], ["O", "6c", 0, 0, 0.2672], ["O", "18h", 0.1587, 0.8413, 0.0635]]}}, "notes_on_the_results": {"notes": ["Through its 6 O, Na shares edges with 4 Na, 2 Mn and 4 Rh, and corners with 6 Rh. Through its 6 O, Mn shares edges with 6 Na and 6 Rh. Through its 6 O, Rh shares edges with 4 Na, 2 Mn and 4 Rh, and corners with 6 Na.", "Occupations of the d shells' natural orbitals, out of 1 for each spin, with U = 1.7 eV on Mn: Mn, majority 1.00 × 3, 0.53 × 2 and minority 0.31 × 2, 0.12, 0.10 × 2."]}, "run_times": {"relaxation_and_ground_state": ["The learned potential PET-OMat, first guess at the structure, which DFT may not use (15 atoms): 16 s on 4 vCPUs (AMD EPYC).", "r²SCAN+U single point, 5 runs: from 8 s (15 atoms, 4×4×4 k-mesh, light settings) to 47 s (30 atoms, 32 k-points, spin-polarised, light settings) on 4 vCPUs (Intel Xeon), summing to 1.8 min.", "r²SCAN+U single point, 3 runs (30 atoms, spin-polarised): from 16 s (32 k-points, light settings) to 39 s (108 k-points) on 16 vCPUs (Intel Xeon), summing to 90 s.", "r²SCAN+U relaxation (15 atoms, 5×5×5 k-mesh, spin-polarised, 6 steps): 13 s on 16 vCPUs (Intel Xeon).", "r²SCAN+U single point with band energies, 3 runs (30 atoms, 108 k-points, spin-polarised): from 23 s (bands at 75 k-points) to 61 s (bands at 22 k-points) on 16 vCPUs, summing to 2.1 min.", "Together these used 69 vCPU-minutes."]}}